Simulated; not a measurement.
{"formula": "ZnTa2O6", "space_group": "Pbcn", "property": "point defect", "of": {"defect": "Ti on Ta's site", "site": ["Ta", "4c", 0, 0.7802, 0.25]}, "method": {"name": "HSE06 supercell at one k-point, with the atoms held where r²SCAN left them after a search in PBEsol, and corrected for its size", "program": "VASP 6.6.1, with our DFT code for the band gap and the permittivities, and pydefect 0.10.1 for the correction", "known_error": "Only two deep acceptors' levels were checked, which were 0.06 and 0.13 eV deeper than measured."}, "notes": ["Only the nearest neighbours are listed, so longer bonds may be left out.", "In such a compound of Ta, HSE06's gap may be too wide as well as too narrow, and the levels' depths err with it.", "The remaining notes are on the crystal's structure and ground state.", "In a wide-gap oxide of Ti, V, Nb, Ta, Mo or W, the gap in r²SCAN is typically 0 to 15% below the measured edge of absorption, by our tests."], "caution": "Some of these results are doubtful; see the notes after them.", "structure": {"cell": {"a": 4.707, "b": 17.119, "c": 5.059}, "sites": [["Zn", "4c", 0, 0.1022, 0.25], ["Ta", "4c", 0, 0.444, 0.25], ["Ta", "4c", 0, 0.7802, 0.25], ["O", "8d", 0.2187, 0.4646, 0.5719], ["O", "8d", 0.2299, 0.1286, 0.5987], ["O", "8d", 0.239, 0.2106, 0.0738]], "relaxed_in": "r²SCAN", "starting_structure": "a measured one from the Crystallography Open Database"}, "values": {"host_band_gap_eV": 4.65, "stable_charges": null, "transition_levels": [{"charges": "0/-1", "above_valence_band_eV": null, "below_conduction_band_eV": null}, {"charges": "-1/-2", "above_valence_band_eV": 3.82, "below_conduction_band_eV": 0.83}]}, "ground_state": {"method": "r²SCAN", "program": "our DFT code", "energy_above_hull_meV_per_atom": 0, "magnetic_order": "none"}, "notes_on_the_results": {"notes": ["Charges from +1 to −2 were calculated, in a supercell of 144 atoms whose images lie 10.1 Å apart. There, at one mean-value k-point, away from Γ, VASP relaxed 13 defect structures with PBEsol, and then, with r²SCAN, the best at each charge that the defect held. A relaxation stops, often at its first step in the second functional, once it is predicted to gain under 4 meV more in the first or 8 meV in the second, and that gain is counted. One that runs out of steps may have up to 50 meV left. The size correction (after Kumagai and Oba) uses a static permittivity of 27 to 52 by axis. Of two sites it is on the one that is lowest at a charge of −1, by 0.24 eV in PBEsol. Its other charges were started only there, and on another site its levels may differ.", "VASP then ran HSE06 on four of the defect's structures and on the perfect cell, with the atoms held. Those are the states that were stable in r²SCAN or might become so, with any other spin that lay lowest in PBEsol but that neither of the two could hold, and the hybrid hasn't tested any other charge. The valence-band top is the perfect cell's highest level, moved by r²SCAN's step from its k-point to the true top, and the gap of 4.7 eV is HSE06's by our DFT code. These values leave out spin–orbit coupling, which narrows the ground state's gap by 0.09 eV.", "The study in r²SCAN has these doubts. A hole traps itself beside it by 0.62 eV, and in the perfect crystal by 0.67 eV, so the defect hardly binds it, and the energy and levels at a charge of 0 aren't counted. The hybrid ran only on its structures, so a level beside a charge of 0 isn't settled here either.", "As the Fermi level rises through the gap, the defect's charge seems to go from 0 to −1, then −2. (0/−1) isn't settled, and came out 0.61 eV above the valence-band top and 4.04 eV below the conduction-band bottom. (−1/−2) lies 3.82 eV above the valence-band top and 0.83 eV below the conduction-band bottom. No positive state was found to be stable in the gap (but no starting structure put a second hole into the first one's distortion).", "Counting from the valence-band top, the study from r²SCAN's energies, in the same gap, has (0/−1) at 0.62 eV; (−1/−2) at 4.12 eV. That study's energy at a charge of 0 isn't plain r²SCAN's, whose self-interaction tends to spread a carrier. The trapped hole's energy is taken from its orbital, as calculated in the same structure without that carrier. Not all of that study's levels are settled.", "At a charge of −1, it has 6 O at 1.91 to 2.04 Å, where Ta had 6 O at 1.93 to 2.05 Å. At a charge of −2, with one unpaired electron and 89% of the atoms' spin on one Ti, it has 6 O at 1.98 to 2.07 Å, where Ta had 6 O at 1.93 to 2.05 Å. At a charge of 0, with one unpaired electron and 63% of the atoms' spin on one O, it has 6 O at 1.85 to 2.13 Å, where Ta had 6 O at 1.93 to 2.05 Å.", "At a charge of +1, HSE06 leaves a force of 0.9 eV/Å, net of any in the perfect cell, on an atom of a localised state that misses being stable by 0.08 eV, so that state might gain up to some tenths of an eV by relaxing. With self-interaction taken out, the study in r²SCAN traps a hole 0.62 eV from the valence-band top, at a charge of 0. Methods can differ by half an eV or more on such a carrier, even on one structure.", "At a charge of −2 at least one starting structure didn't settle, or rearranged the whole cell, and is left out. Where Ti has a partly filled d or f shell, its levels are less sure, since its structures and spins come from semilocal functionals, and a hybrid too can misplace such a shell."]}, "run_times": {"this_property": ["Our DFT code, r²SCAN single point (36 atoms, 24 k-points): 17 s on 4 vCPUs (AMD EPYC).", "Our DFT code, HSE06 single point with band energies (36 atoms, 18 k-points, bands at 5 k-points): 3.6 min on 16 vCPUs (AMD EPYC).", "Our DFT code, r²SCAN single point with band energies (36 atoms, 50 k-points, bands at 4 k-points): 11 s on 16 vCPUs (AMD EPYC).", "Our DFT code, r²SCAN DFPT Γ-point phonons, permittivity and Born charges with their ground state (36 atoms, 24 k-points, further k-points of its own for the field's response): 2.3 min on 16 vCPUs (AMD EPYC).", "pydefect, finite-size charge corrections, 23 runs: 2 to 5 s each on 4 vCPUs, summing to 74 s.", "Its runs, timed or not, include those on the perfect crystal, and the semilocal search for the defect's structures."]}}